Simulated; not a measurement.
{"formula": "PbAl2Se2S2", "space_group": "Cccm", "property": "refractive index and optical absorption", "method": {"name": "r²SCAN+rVV10 by independent particles, moved to HSE06's gap, without excitons, local fields, phonons or spin–orbit coupling", "program": "dft", "known_error": "In our tests on 54 crystals with direct gaps over 1.2 eV, it missed the refractive index measured below the gap by 3% on average, while Abbe numbers were about a quarter too high, and absorption near the edge was often only half the measured."}, "notes": ["If p, d or f levels of Pb form a band edge, spin–orbit coupling mixes them, which can brighten a weak or forbidden transition, though not one that parity forbids, and can shrink the spread between polarisations.", "The onsets share the error of HSE06's gap. In our tests on 56 compounds of Tl, Pb or Bi, HSE06 without spin–orbit coupling missed the measured gap by 0.5 eV on average, and was usually too wide.", "Coordinates of k are in the reciprocal axes of the conventional cell.", "The remaining notes are on the crystal's structure and ground state.", "The gap in r²SCAN+rVV10 is typically 20 to 30% too narrow, by our tests.", "With spin–orbit coupling a gap in r²SCAN+rVV10 is usually too narrow, so it needn't be nearer the real one than the gap without."], "caution": "Some of these results are doubtful; see the notes after them.", "values": {"refractive_index_at_long_wavelengths": 2.58, "electronic_permittivity": 6.66, "refractive_index_at_589_nm": 2.78, "refractive_index_at_589_nm_by_polarisation": {"along a": 2.7, "along b": 2.89, "along c": 2.75}, "birefringence_at_long_wavelengths": 0.118, "birefringence_at_589_nm": 0.193, "abbe_number": 10, "onset_of_direct_absorption_at_1_per_μm_eV": 3.33, "onset_above_band_gap_eV": 0.31, "onset_of_direct_absorption_at_10_per_μm_eV": 3.43, "direct_absorption_at_589_nm_per_μm": 0, "efficiency_of_an_ideal_solar_cell_0.5_μm_thick_by_direct_absorption_percent": 2.2}, "structure": {"cell": {"a": 6.079, "b": 10.514, "c": 10.756}, "sites": [["Pb", "4a", 0, 0, 0.25], ["Al", "8l", 0.0076, 0.2624, 0], ["Se", "8k", 0.25, 0.25, 0.3312], ["S", "8l", 0.2301, 0.0873, 0]], "relaxed_in": "r²SCAN+rVV10", "starting_structure": "a calculated one, made by putting other elements into a structure from the Materials Project or the Crystallography Open Database and relaxing it with the learned potential PET-OMat"}, "ground_state": {"method": "r²SCAN+rVV10", "program": "dft", "energy_above_hull_meV_per_atom": 17, "magnetic_order": "none"}, "notes_on_the_results": {"notes": ["Every transition is moved up by 0.37 eV, which makes the least direct gap 3.02 eV, as in HSE06. That is also its band gap.", "The transition across r²SCAN+rVV10's least direct gap, at the zone-boundary point k = (0, 1, 0), is forbidden or nearly so: its Kane energy 2|p|²/m is under 0.01 eV. The first transition at that point whose mean Kane energy is 1 eV or more lies 0.53 eV higher.", "Direct absorption that is under 1 per μm, but can still matter in a thick piece, begins at the least direct gap of 3.02 eV.", "Some polarisation reaches 1 per μm at 3.27 eV, and at 3.42 eV all of them do, a spread of 0.14 eV. By axis, it is first reached at 3.33 eV along a, 3.27 eV along b and 3.42 eV along c.", "Up to 10 eV, the mean ε₂, smoothed by 0.1 eV, has peaks of 11 at 4.3 eV and 8.2 at 6.6 eV.", "Sunlight (AM1.5G) offers 1.7 mA/cm² above the band gap of 3.02 eV, of which a film 500 nm thick on a mirror, with no reflection at its front, absorbs 0.9. With only the radiative loss of a perfect absorber with that gap, a film's efficiency would be 2.2%.", "Spin–orbit coupling, which is left out, narrows the least direct gap by 0.61 eV, and may move the onsets by as much. The Abbe number would be lower, with the edge so near to blue light. A solar cell's efficiency could be far from this one."]}, "run_times": {"this_property": ["HSE06 single point with band energies (14 atoms, 32 k-points, bands at 4 k-points): 13 s on 16 vCPUs (Intel Xeon).", "r²SCAN+rVV10 single point with independent-particle optics (14 atoms, 48 k-points, 24-point k-mesh for the optics, 127 bands, k·p interpolation between the k-points): 73 s on 4 vCPUs (Intel Xeon).", "r²SCAN+rVV10 single point with independent-particle optics (14 atoms, 48 k-points, 1 k-point for the optics, 29 empty bands): 29 s on 4 vCPUs (Intel Xeon).", "Together these used 10 vCPU-minutes."]}}